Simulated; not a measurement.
{"formula": "Ag3Te", "space_group": "Pm-3m", "property": "Bader charges", "method": {"name": "r²SCAN, with Bader's analysis of the density", "program": "our DFT code", "known_error": "In our tests on over 100 crystals, our DFT code's and VASP's mean charges of an element differed by 0.01 e in the median, and by about 0.3 e at most, in perchlorates, where our DFT code's match a calculation with all the electrons."}, "notes": ["A Bader charge is not an oxidation state: in a salt it's usually smaller, and in an alloy it also counts how the atoms share the space.", "Our own script averages the atoms' charges, and gives any maximum of the density on a bond between two like atoms of a non-metal or metalloid to those atoms.", "Electrons between the atoms, as in an electride, count as an atom's unless the density has a maximum there.", "The values leave out spin–orbit coupling."], "structure": {"cell": {"a": 4.317}, "sites": [["Ag", "3c", 0, 0.5, 0.5], ["Te", "1a", 0, 0, 0]], "relaxed_in": "r²SCAN", "starting_structure": "a calculated one from the Alexandria database"}, "values": {"mean_charges_e": {"Ag": 0.1, "Te": -0.29}, "mean_basin_volumes_Å3": {"Ag": 18.4, "Te": 25.4}}, "ground_state": {"method": "r²SCAN", "program": "our DFT code", "energy_above_hull_meV_per_atom": 102, "magnetic_order": "none"}, "run_times": {"this_property": ["Our DFT code, r²SCAN single point with Bader charges (4 atoms, 2,916 k-points): 9 s on 4 vCPUs (AMD EPYC)."]}}